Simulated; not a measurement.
{"formula": "Al4TiO8", "space_group": "C2/m", "property": "point defect", "of": {"defect": "interstitial Al"}, "method": {"name": "HSE06 supercell at one k-point, with the atoms held where r²SCAN left them after a search in PBEsol, and corrected for its size", "program": "VASP 6.6.1, with our DFT code for the band gap and the permittivities, and pydefect 0.10.1 for the correction", "known_error": "This sort of defect wasn't checked systematically, but donors' levels deeper than 0.1 eV were 0.3 eV from measured ones on average, and anion vacancies' 0.5 eV."}, "notes": ["Charges from +3 to +1 were calculated, in a supercell of 104 atoms whose images lie 11.0 Å apart. There, at one mean-value k-point, away from Γ, VASP relaxed six defect structures with PBEsol, and then, with r²SCAN, the best at each charge that the defect held. A relaxation stops, often at its first step in the second functional, once it is predicted to gain under 4 meV more in the first or 8 meV in the second, and that gain is counted. One that runs out of steps may have up to 50 meV left. The size correction (after Kumagai and Oba) uses a static permittivity of 8 to 43 by axis.", "Each charge's spin was chosen at a k-point that splits degenerate levels, and in PBEsol unless another came close there, so a higher one may be the true one. Only its likeliest places were calculated, so a lower one may have been missed. Only the nearest neighbours are listed, so longer bonds may be left out.", "In such a compound of Ti, HSE06's gap may be too wide as well as too narrow, and the levels' depths err with it.", "The remaining notes are on the crystal's structure and ground state.", "The gap in r²SCAN is typically 20 to 30% too narrow, by our tests."], "caution": "Some of these results are doubtful; see the notes after them.", "structure": {"cell": {"a": 11.724, "b": 2.935, "c": 9.248, "beta": 123.82}, "sites": [["Al", "4i", 0.238, 0, 0.6323], ["Al", "4i", 0.4631, 0, 0.2892], ["Ti", "2a", 0, 0, 0], ["O", "4i", 0.1047, 0, 0.6846], ["O", "4i", 0.1702, 0, 0.2259], ["O", "4i", 0.3564, 0, 0.5435], ["O", "4i", 0.439, 0, 0.0834]], "relaxed_in": "r²SCAN", "starting_structure": "a calculated one, made by putting other elements into a structure from the Materials Project or the Crystallography Open Database and relaxing it with the learned potential PET-OMat"}, "values": {"host_band_gap_eV": 4.17, "stable_charges": null, "transition_levels": [{"charges": "+3/+2", "above_valence_band_eV": 3.19, "below_conduction_band_eV": 0.99}, {"charges": "+2/+1", "above_valence_band_eV": null, "below_conduction_band_eV": null}, {"charges": "+1/0", "above_valence_band_eV": null, "below_conduction_band_eV": null}]}, "ground_state": {"method": "r²SCAN", "program": "our DFT code", "energy_above_hull_meV_per_atom": 21, "magnetic_order": "none"}, "notes_on_the_results": {"notes": ["VASP then ran HSE06 on two of the defect's structures and on the perfect cell, with the atoms held. Those are the states that were stable in r²SCAN or might become so, and the hybrid hasn't tested any other charge. The valence-band top is the perfect cell's highest level, moved by r²SCAN's step from its k-point to the true top, and the gap of 4.2 eV is HSE06's by our DFT code.", "As the Fermi level rises through the gap, the defect's charge seems to go from +3 to +2, then +1, then 0. (+3/+2) lies 3.19 eV above the valence-band top and 0.99 eV below the conduction-band bottom. (+2/+1) isn't settled: at a charge of +1, a further electron may well be held like the one before it, but this method can't show by how much. (+1/0) isn't settled: at a charge of +1, a further electron may well be held like the one before it, but this method can't show by how much. It isn't known whether the defect can turn negative.", "Counting from the valence-band top, the study from r²SCAN's energies, in the same gap, has (+3/+2) at 2.62 eV; (+2/+1) not settled; (+1/0) not settled. That study's energy at a charge of +2 isn't plain r²SCAN's, whose self-interaction tends to spread a carrier. The trapped electron's energy is taken from its orbital, as calculated in the same structure without that carrier. Not all of that study's levels are settled.", "At a charge of +3, it has 4 O at 1.85 Å. At a charge of +2, with one unpaired electron and 82% of the atoms' spin on two Ti, it has 4 O at 1.84 Å.", "With self-interaction taken out, the study in r²SCAN traps an electron 1.55 eV from the conduction-band bottom, at a charge of +2. Methods can differ by half an eV or more on such a carrier, even on one structure."]}, "run_times": {"this_property": ["Our DFT code, r²SCAN single point (13 atoms, 80 k-points): 6 s on 4 vCPUs (Intel Xeon 6975P-C).", "Our DFT code, HSE06 single point with band energies (13 atoms, 108 k-points, bands at 3 k-points): 63 s on 16 vCPUs (AMD EPYC).", "Our DFT code, r²SCAN single point with band energies (13 atoms, 144 k-points, bands at 4 k-points): 9 s on 4 vCPUs (AMD EPYC).", "Our DFT code, r²SCAN DFPT Γ-point phonons, permittivity and Born charges with their ground state (13 atoms, 108 k-points, further k-points of its own for the field's response): 40 s on 4 vCPUs (Intel Xeon 6975P-C).", "pydefect, finite-size charge corrections, 15 runs: 2 to 7 s each on 4 vCPUs, summing to 52 s.", "Its runs, timed or not, include those on the perfect crystal, and the semilocal search for the defect's structures."]}}